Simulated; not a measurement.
{"material": "Sn(100) on MoB₂(01−12) (rhombohedral MoB₂ structure)", "family": "metal films on borides", "design": {"metal": "Sn(100)", "substrate": "MoB2(01-12)"}, "interface": "Sn(100) on MoB₂(01−12) (rhombohedral MoB₂ structure)", "metal_structure": "β-tin", "model": "A clean film on a clean face, at 0 K. It is strained to a common cell with at least six of its atoms to a layer, and never to a smaller one or a multiple of that, even where the two lattices match, so it usually meets the face at many different sites. The work of adhesion is the work to part them, or twice the metal's surface energy if that is less. The contact angle follows from it by the Young–Dupré equation.", "method": "r²SCAN+rVV10 with PAW at 450 eV, in the DFT code. The learned potential PET-MAD searched for the face's reconstruction and the film's placing, and DFT relaxed the lowest that it found, with the ceramic's lower half held and the film's outer layers rigid. There is no dipole correction. Each material's crystal and surface energy, and an insulator's band edges, were calculated once beforehand, and aren't among this design's timed runs.", "check_against_measurements": {"summary": "The work of adhesion was compared with published wetting, mostly read at second hand (Samsonov 1973, Passerone 2006 and 2007, and others). Nearly all is of liquid drops, whose works were divided by 0.78, the median ratio of the liquids' measured tensions to the calculated surface energies. On 18 pairs, changes were 1.21 J/m² off, against 1.36 for predicting none. All 18 were calculated to wet fully, though 13 were measured at over 90°, perhaps on oxidised faces. Each value is then twice the metal's surface energy, whatever the substrate. With one disputed pair, Cu on TiB₂, the method is no better than predicting no change. The height is unchecked. Those pairs are all on TiB₂, ZrB₂ and HfB₂, so the other borides are unchecked, as are films of Sb, Bi and compounds.", "properties": {"work of adhesion": {"bar": "missed, with an error in a change of 1.21 J/m² where at most 0.45 was allowed, and 55% of signs right where 80% were needed", "least_change_taken_as_resolved": "1.3 J/m²"}}}, "work_of_adhesion_J_per_m2": 1.19, "work_to_part_J_per_m2": 2.35, "work_to_part_before_sides_relax_J_per_m2": 2.71, "work_to_part_by_PET_MAD_J_per_m2": 1.71, "given_back_as_sides_relax_J_per_m2": {"film": 0.19, "ceramic": 0.17}, "contact_angle_degrees": 0, "metal_surface_energy_J_per_m2": 0.59, "ceramic_surface_energy_mean_of_both_faces_J_per_m2": 3.27, "first_layer_above_highest_ceramic_atom_angstrom": 1.95, "first_layer_to_nearest_ceramic_atom": {"Sn–Mo": {"least_angstrom": 2.73, "mean_angstrom": 3.03, "film_atoms": 12, "film_atoms_near_the_least": 10, "near_means_within_angstrom": 0.35}, "Sn–B": {"least_angstrom": 2.43, "mean_angstrom": 2.77, "film_atoms": 12, "film_atoms_near_the_least": 8, "near_means_within_angstrom": 0.35}}, "in_the_top_angstrom_of_a_cell_of_the_bare_face": "1 Mo and 4 B", "area_angstrom2": 107.8, "film_principal_strains": [-0.0005, -0.0289], "angle_as_laid_between_film_shortest_in_plane_bond_and_face_shortest_repeat_degrees": 23.4, "k_mesh": [3, 2, 1], "crystals": ["MoB₂ is indexed in R-3m, with a = 3.010 Å, c = 20.848 Å, as DFT relaxed it. It started from the Materials Project's entry mp-2331, which PET-MAD relaxed first."], "structure_relaxed_by_PET_MAD": {"cell_angstrom": [[-6.019, 7.163, 0.0], [-9.029, -7.163, 0.0], [0.0, 0.0, 31.223]], "elements": ["Mo", "Mo", "Mo", "Mo", "Mo", "B", "B", "B", "B", "B", "B", "B", "B", "B", "B", "B", "B", "B", "B", "B", "B", "B", "B", "B", "B", "Mo", "Mo", "Mo", "Mo", "Mo", "Mo", "Mo", "Mo", "Mo", "Mo", "B", "B", "B", "B", "B", "B", "B", "B", "B", "B", "B", "B", "B", "B", "B", "B", "B", "B", "B", "B", "Mo", "Mo", "Mo", "Mo", "Mo", "Mo", "Mo", "Mo", "Mo", "Mo", "B", "B", "B", "B", "B", "B", "B", "B", "B", "B", "B", "B", "B", "B", "B", "B", "B", "B", "B", "B", "Mo", "Mo", "Mo", "Mo", "Mo", "Mo", "Mo", "Mo", "Mo", "Mo", "B", "B", "B", "B", "B", "B", "B", "B", "B", "B", "B", "B", "B", "B", "B", "B", "B", "B", "B", "B", "Mo", "Mo", "Mo", "Mo", "Mo", "Sn", "Sn", "Sn", "Sn", "Sn", "Sn", "Sn", "Sn", "Sn", "Sn", "Sn", "Sn", "Sn", "Sn", "Sn", "Sn", "Sn", "Sn", "Sn", "Sn", "Sn", "Sn", "Sn", "Sn", "Sn", "Sn", "Sn", "Sn", "Sn", "Sn", "Sn", "Sn", "Sn", "Sn", "Sn", "Sn", "Sn", "Sn", "Sn", "Sn", "Sn", "Sn", "Sn", "Sn", "Sn", "Sn", "Sn", "Sn"], "positions_angstrom": [[-4.514, -0.829, 5.5], [-1.504, -0.829, 5.5], [-13.543, -0.829, 5.5], [-10.533, -0.829, 5.5], [-7.524, -0.829, 5.5], [-12.038, 0.826, 5.688], [-9.029, 0.826, 5.688], [-6.019, 0.826, 5.688], [-3.009, 0.826, 5.688], [-9.029, -6.338, 5.688], [-4.514, -2.953, 6.178], [-7.523, 4.21, 6.178], [-4.514, 4.21, 6.178], [-10.533, -2.953, 6.178], [-7.523, -2.953, 6.178], [-6.018, -2.216, 6.463], [-3.009, -2.216, 6.463], [-6.018, 4.948, 6.463], [-12.038, -2.216, 6.463], [-9.028, -2.216, 6.463], [-10.533, 1.199, 6.361], [-7.524, 1.199, 6.361], [-4.514, 1.199, 6.361], [-1.505, 1.199, 6.361], [-7.524, -5.964, 6.361], [-6.019, -4.379, 7.095], [-9.028, 2.784, 7.095], [-6.019, 2.784, 7.095], [-3.009, 2.784, 7.095], [-9.028, -4.379, 7.095], [-6.019, -0.249, 7.822], [-3.009, -0.249, 7.822], [-6.019, 6.914, 7.822], [-12.038, -0.249, 7.822], [-9.028, -0.249, 7.822], [-10.533, 1.432, 8.251], [-7.524, 1.432, 8.251], [-4.514, 1.432, 8.251], [-1.505, 1.432, 8.251], [-7.524, -5.731, 8.251], [-6.019, -2.383, 8.394], [-3.009, -2.383, 8.394], [-6.019, 4.78, 8.394], [-12.038, -2.383, 8.394], [-9.028, -2.383, 8.394], [-4.514, -1.586, 9.05], [-7.524, 5.577, 9.05], [-13.543, -1.586, 9.05], [-10.533, -1.586, 9.05], [-7.524, -1.586, 9.05], [-12.038, 1.691, 9.107], [-9.029, 1.691, 9.107], [-6.019, 1.691, 9.107], [-3.009, 1.691, 9.107], [-9.029, -5.473, 9.107], [-10.534, 3.424, 9.582], [-7.524, 3.424, 9.582], [-4.514, 3.424, 9.582], [-10.534, -3.739, 9.582], [-7.524, -3.739, 9.582], [-10.535, 0.389, 10.387], [-7.525, 0.386, 10.386], [-4.512, 0.385, 10.386], [-1.502, 0.388, 10.386], [-13.539, 0.391, 10.389], [-12.039, 2.103, 10.833], [-9.032, 2.102, 10.83], [-6.02, 2.1, 10.825], [-3.007, 2.1, 10.828], [-9.03, -5.06, 10.828], [-4.513, -1.781, 10.9], [-7.523, 5.385, 10.903], [-13.541, -1.777, 10.894], [-10.535, -1.773, 10.898], [-7.523, -1.777, 10.9], [-6.016, -0.963, 11.583], [-3.01, -0.966, 11.584], [-6.015, 6.203, 11.57], [-12.041, -0.957, 11.573], [-9.031, -0.957, 11.575], [-10.538, 2.365, 11.68], [-7.527, 2.362, 11.677], [-4.513, 2.358, 11.675], [-10.532, -4.797, 11.681], [-7.522, -4.795, 11.673], [-6.02, -3.104, 12.126], [-9.029, 4.053, 12.128], [-6.009, 4.053, 12.112], [-12.036, -3.106, 12.113], [-9.03, -3.101, 12.112], [-12.051, 1.01, 12.915], [-9.036, 1.002, 12.869], [-6.022, 1.002, 12.853], [-2.996, 1.012, 12.872], [-9.025, -6.142, 12.866], [-10.535, 2.684, 13.45], [-7.529, 2.645, 13.459], [-4.509, 2.632, 13.46], [-10.53, -4.514, 13.488], [-7.533, -4.454, 13.432], [-6.002, -1.14, 13.472], [-3.045, -1.164, 13.466], [-5.985, 6.0, 13.425], [-12.054, -1.18, 13.452], [-9.022, -1.149, 13.457], [-4.511, -0.344, 14.019], [-1.5, -0.434, 13.806], [-13.541, -0.375, 13.977], [-10.54, -0.403, 13.948], [-7.525, -0.358, 13.998], [-6.017, -4.176, 14.205], [-9.031, 2.925, 14.223], [-6.022, 2.917, 14.188], [-3.008, 2.957, 14.187], [-9.026, -4.176, 14.186], [-4.483, -2.522, 14.637], [-7.481, 4.63, 14.572], [-4.527, 4.613, 14.542], [-10.538, -2.505, 14.572], [-7.516, -2.486, 14.589], [-10.602, 7.45, 16.309], [-14.933, 3.458, 16.766], [-8.719, 5.256, 16.972], [-12.735, 1.227, 15.864], [-12.248, 10.085, 16.649], [-16.594, 6.52, 16.729], [-12.002, 4.608, 16.989], [-7.651, 8.205, 17.036], [-9.569, 2.406, 16.555], [-5.647, 6.085, 16.614], [-13.692, 7.067, 16.47], [-9.131, 10.848, 16.76], [-13.605, 6.855, 19.696], [-9.135, 10.516, 19.761], [-11.671, 4.363, 19.844], [-7.16, 8.035, 19.899], [-9.566, 2.09, 19.781], [-5.16, 5.7, 19.646], [-10.697, 7.821, 19.795], [-15.204, 4.231, 19.754], [-8.766, 5.405, 19.852], [-13.251, 1.767, 19.876], [-12.674, 10.214, 19.799], [-17.207, 6.634, 19.66], [-10.313, 7.345, 22.789], [-14.827, 3.764, 22.789], [-8.306, 4.958, 22.789], [-12.821, 1.376, 22.789], [-12.319, 9.733, 22.789], [-16.834, 6.152, 22.789], [-12.068, 4.958, 22.789], [-7.554, 8.539, 22.789], [-10.062, 2.57, 22.789], [-5.548, 6.151, 22.789], [-14.075, 7.345, 22.789], [-9.56, 10.927, 22.789], [-13.573, 6.748, 25.723], [-9.059, 10.33, 25.723], [-11.567, 4.361, 25.723], [-7.052, 7.942, 25.723], [-9.56, 1.973, 25.723], [-5.046, 5.554, 25.723], [-10.814, 7.942, 25.723], [-15.329, 4.36, 25.723], [-8.808, 5.554, 25.723], [-13.322, 1.973, 25.723], [-12.821, 10.33, 25.723], [-17.335, 6.748, 25.723]]}, "structure_relaxed_by_DFT": {"cell_angstrom": [[-6.019, 7.163, 0.0], [-9.029, -7.163, 0.0], [0.0, 0.0, 31.223]], "elements": ["Mo", "Mo", "Mo", "Mo", "Mo", "B", "B", "B", "B", "B", "B", "B", "B", "B", "B", "B", "B", "B", "B", "B", "B", "B", "B", "B", "B", "Mo", "Mo", "Mo", "Mo", "Mo", "Mo", "Mo", "Mo", "Mo", "Mo", "B", "B", "B", "B", "B", "B", "B", "B", "B", "B", "B", "B", "B", "B", "B", "B", "B", "B", "B", "B", "Mo", "Mo", "Mo", "Mo", "Mo", "Mo", "Mo", "Mo", "Mo", "Mo", "B", "B", "B", "B", "B", "B", "B", "B", "B", "B", "B", "B", "B", "B", "B", "B", "B", "B", "B", "B", "Mo", "Mo", "Mo", "Mo", "Mo", "Mo", "Mo", "Mo", "Mo", "Mo", "B", "B", "B", "B", "B", "B", "B", "B", "B", "B", "B", "B", "B", "B", "B", "B", "B", "B", "B", "B", "Mo", "Mo", "Mo", "Mo", "Mo", "Sn", "Sn", "Sn", "Sn", "Sn", "Sn", "Sn", "Sn", "Sn", "Sn", "Sn", "Sn", "Sn", "Sn", "Sn", "Sn", "Sn", "Sn", "Sn", "Sn", "Sn", "Sn", "Sn", "Sn", "Sn", "Sn", "Sn", "Sn", "Sn", "Sn", "Sn", "Sn", "Sn", "Sn", "Sn", "Sn", "Sn", "Sn", "Sn", "Sn", "Sn", "Sn", "Sn", "Sn", "Sn", "Sn", "Sn", "Sn"], "positions_angstrom": [[-4.514, -0.829, 5.5], [-1.504, -0.829, 5.5], [-13.543, -0.829, 5.5], [-10.533, -0.829, 5.5], [-7.524, -0.829, 5.5], [-12.038, 0.826, 5.688], [-9.029, 0.826, 5.688], [-6.019, 0.826, 5.688], [-3.009, 0.826, 5.688], [-9.029, -6.338, 5.688], [-4.514, -2.953, 6.178], [-7.523, 4.21, 6.178], [-4.514, 4.21, 6.178], [-10.533, -2.953, 6.178], [-7.523, -2.953, 6.178], [-6.018, -2.216, 6.463], [-3.009, -2.216, 6.463], [-6.018, 4.948, 6.463], [-12.038, -2.216, 6.463], [-9.028, -2.216, 6.463], [-10.533, 1.199, 6.361], [-7.524, 1.199, 6.361], [-4.514, 1.199, 6.361], [-1.505, 1.199, 6.361], [-7.524, -5.964, 6.361], [-6.019, -4.379, 7.095], [-9.028, 2.784, 7.095], [-6.019, 2.784, 7.095], [-3.009, 2.784, 7.095], [-9.028, -4.379, 7.095], [-6.019, -0.249, 7.822], [-3.009, -0.249, 7.822], [-6.019, 6.914, 7.822], [-12.038, -0.249, 7.822], [-9.028, -0.249, 7.822], [-10.533, 1.432, 8.251], [-7.524, 1.432, 8.251], [-4.514, 1.432, 8.251], [-1.505, 1.432, 8.251], [-7.524, -5.731, 8.251], [-6.019, -2.383, 8.394], [-3.009, -2.383, 8.394], [-6.019, 4.78, 8.394], [-12.038, -2.383, 8.394], [-9.028, -2.383, 8.394], [-4.514, -1.586, 9.05], [-7.524, 5.577, 9.05], [-13.543, -1.586, 9.05], [-10.533, -1.586, 9.05], [-7.524, -1.586, 9.05], [-12.038, 1.691, 9.107], [-9.029, 1.691, 9.107], [-6.019, 1.691, 9.107], [-3.009, 1.691, 9.107], [-9.029, -5.473, 9.107], [-10.534, 3.424, 9.582], [-7.524, 3.424, 9.582], [-4.514, 3.424, 9.582], [-10.534, -3.739, 9.582], [-7.524, -3.739, 9.582], [-10.536, 0.388, 10.395], [-7.526, 0.384, 10.393], [-4.512, 0.382, 10.395], [-1.504, 0.384, 10.395], [-13.54, 0.386, 10.396], [-12.04, 2.108, 10.82], [-9.032, 2.104, 10.818], [-6.019, 2.104, 10.814], [-3.006, 2.098, 10.82], [-9.033, -5.061, 10.816], [-4.514, -1.776, 10.892], [-7.524, 5.384, 10.89], [-13.544, -1.778, 10.886], [-10.536, -1.774, 10.886], [-7.523, -1.772, 10.89], [-6.019, -0.973, 11.571], [-3.009, -0.985, 11.57], [-6.019, 6.181, 11.558], [-12.039, -0.977, 11.558], [-9.035, -0.971, 11.559], [-10.54, 2.367, 11.668], [-7.527, 2.37, 11.662], [-4.511, 2.364, 11.666], [-10.533, -4.795, 11.675], [-7.526, -4.79, 11.656], [-6.024, -3.107, 12.13], [-9.033, 4.048, 12.129], [-6.014, 4.045, 12.102], [-12.034, -3.113, 12.118], [-9.034, -3.108, 12.111], [-12.052, 1.028, 12.906], [-9.036, 1.028, 12.866], [-6.02, 1.027, 12.846], [-3.001, 1.02, 12.873], [-9.027, -6.131, 12.868], [-10.537, 2.698, 13.434], [-7.533, 2.666, 13.444], [-4.51, 2.643, 13.453], [-10.534, -4.526, 13.492], [-7.539, -4.438, 13.406], [-5.998, -1.142, 13.442], [-3.014, -1.164, 13.45], [-6.016, 6.004, 13.427], [-12.052, -1.189, 13.417], [-9.024, -1.158, 13.414], [-4.508, -0.357, 13.965], [-1.5, -0.408, 13.844], [-13.542, -0.388, 13.902], [-10.542, -0.405, 13.88], [-7.523, -0.374, 13.918], [-6.022, -4.161, 14.191], [-9.036, 2.95, 14.21], [-6.02, 2.945, 14.165], [-3.01, 2.968, 14.179], [-9.025, -4.168, 14.166], [-4.489, -2.508, 14.612], [-7.489, 4.64, 14.548], [-4.516, 4.636, 14.507], [-10.529, -2.501, 14.545], [-7.516, -2.474, 14.557], [-10.466, 7.611, 16.262], [-14.955, 3.529, 16.732], [-8.714, 5.31, 16.892], [-12.823, 1.311, 15.83], [-12.406, 9.967, 16.57], [-16.607, 6.605, 16.588], [-12.011, 4.76, 16.964], [-7.468, 8.149, 16.739], [-9.699, 2.377, 16.506], [-5.531, 6.004, 16.635], [-13.727, 7.155, 16.369], [-9.172, 10.771, 16.682], [-13.517, 6.749, 19.454], [-9.069, 10.32, 19.59], [-11.56, 4.19, 19.72], [-7.093, 7.938, 19.653], [-9.462, 1.977, 19.571], [-5.025, 5.583, 19.528], [-10.713, 7.79, 19.468], [-15.284, 4.33, 19.581], [-8.8, 5.448, 19.709], [-13.293, 1.8, 19.613], [-12.67, 10.241, 19.571], [-17.258, 6.709, 19.475], [-10.297, 7.311, 22.576], [-14.812, 3.73, 22.576], [-8.291, 4.924, 22.576], [-12.805, 1.342, 22.576], [-12.304, 9.699, 22.576], [-16.818, 6.118, 22.576], [-12.053, 4.924, 22.576], [-7.539, 8.505, 22.576], [-10.047, 2.536, 22.576], [-5.532, 6.117, 22.576], [-14.059, 7.311, 22.576], [-9.545, 10.893, 22.576], [-13.558, 6.714, 25.51], [-9.043, 10.296, 25.51], [-11.551, 4.327, 25.51], [-7.037, 7.908, 25.51], [-9.545, 1.939, 25.51], [-5.031, 5.52, 25.51], [-10.799, 7.908, 25.51], [-15.313, 4.326, 25.51], [-8.793, 5.52, 25.51], [-13.307, 1.939, 25.51], [-12.805, 10.296, 25.51], [-17.32, 6.714, 25.51]]}, "work_of_adhesion_is_capped": "The calculated work to part is larger than the metal's own work of cohesion, so the work of adhesion is the latter. The work to part is the interface's, and a margin of under about 0.1 J/m² doesn't settle which would break first.", "run_times": ["search of a film's placings with PET-MAD (168 atoms): 167 s on 16 vCPUs (AMD EPYC).", "r²SCAN+rVV10 relaxation of a slab, 5 runs (48 to 168 atoms): 148 to 771 s each on 16 vCPUs (AMD EPYC, Intel Xeon)."]}